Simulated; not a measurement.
{"formula": "CaGdAgF6", "space_group": "P-6", "property": "magnetic ordering temperature, exchange couplings and magnons", "method": {"name": "r²SCAN fit to collinear orders' energies, with a classical Monte Carlo", "program": "The DFT code and UppASD 6.0.2", "known_error": "Our tests had too few crystals with such spins to give its error."}, "notes": ["These values belong to the calculated collinear order, which may well not be the real one, and another order would have others.", "The couplings are from the energies of collinear orders, with the relaxed crystal held. 14 runs were made, in cells of up to 36 atoms. The k-meshes have 24 to 64 points.", "The magnons are from linear spin-wave theory without anisotropy.", "The Curie–Weiss temperature is much rougher than an ordering temperature, and can have the wrong sign where couplings compete.", "A coupling's neighbours are the number of such pairs that an atom of its first site has, on average.", "With the same couplings, quantum spins S would have mean-field and Curie–Weiss temperatures (S + 1)/S times as large as these classical ones.", "The model leaves out the spins' dipolar energy, which matters where they order at a few kelvin.", "The remaining notes are on the crystal's structure and ground state.", "The gap of a halide in r²SCAN is typically 25 to 35% too narrow, by our tests.", "r²SCAN can choose the wrong magnetic order, or give one to a crystal that really has none."], "caution": "Some of these results are doubtful; see the notes after them.", "structure": {"cell": {"a": 6.147, "c": 3.54}, "sites": [["Ag", "1a", 0, 0, 0], ["Ca", "1d", "1/3", "2/3", 0.5], ["Gd", "1e", "2/3", "1/3", 0], ["F", "3j", 0.0778, 0.4106, 0], ["F", "3k", 0.3941, 0.2976, 0.5]], "relaxed_in": "r²SCAN", "starting_structure": "a calculated one, made by putting other elements into a structure from the Materials Project or the Crystallography Open Database and relaxing it with the learned potential PET-OMat"}, "values": {"neel_temperature_K": null, "mean_field_temperature_K": 1.7, "curie_weiss_temperature_K": -1.7, "model_keeps_the_order": true, "magnon_bandwidth_meV": 0.13, "fastest_magnon_speed_km_per_s": 0.068, "slowest_magnon_speed_km_per_s": 0.01, "mean_spins_with_what_they_induce_μB": {"Gd": 7.0}, "chief_couplings": [{"pair": "Gd–Gd", "distance_Å": 3.54, "neighbours": 2, "spins": "opposed", "J_meV": -0.22}, {"pair": "Gd–Gd", "distance_Å": 6.15, "neighbours": 6, "spins": "parallel", "J_meV": 0.0}, {"pair": "Gd–Gd", "distance_Å": 7.09, "neighbours": 14, "spins": "86% opposed", "J_meV": 0.0}]}, "ground_state": {"method": "r²SCAN", "program": "dft", "energy_above_hull_meV_per_atom": 0, "magnetic_order": "antiferromagnetic", "kind_of_order_is_decided_in_this_method": false}, "notes_on_the_results": {"notes": ["They are fitted to E = −Σ J e·e over pairs of unit vectors, so a positive J favours parallel spins. There are 4 couplings, out to 7.1 Å, which take in those of longer bonds. The fit misses the energies by 0.00 meV per spin, where those energies span 0.45 meV per spin.", "All of one atom's couplings add up to: Gd +0.44 meV. In such a sum each counts as positive where it favours this order. In the model, parallel spins lie 0.44 meV per spin above this order, with the structure held.", "In the model this order is stable against every small turn, so no spiral, canting or other order lies lower.", "In a classical Monte Carlo (UppASD) it orders at 0.17 K, against 1.7 K in mean field. Its couplings of over a twentieth of the strongest join the spins only into chains. The Monte Carlo's figure then rests on what little holds the order together, and on the shape of the sample that was simulated, so it isn't given as a value. Whether and where the real crystal orders would also depend on quantum fluctuations and on the anisotropy, which is left out.", "The remaining notes are on the crystal's structure and ground state.", "The crystal's relaxation moved far from the starting structure.", "The crystal's relaxation began in space group P3 with 9 atoms in the primitive cell, and ended within 0.03 Å of the higher symmetry of space group P-6.", "The magnetic order is undecided, since the lowest states are too close to rank with confidence."]}, "run_times": {"this_property": ["r²SCAN single point, 2 runs (18 atoms, 4×4×4 k-mesh, spin-polarised): 20 to 22 s each on 4 vCPUs (Intel Xeon).", "r²SCAN single point, 12 runs (spin-polarised): from 11 s (36 atoms, 32 k-points) to 52 s (36 atoms, 24 k-points) on 16 vCPUs, summing to 6.0 min.", "UppASD, classical Heisenberg Monte Carlo temperature scan with the model's ground state and spin waves (2 spins and 22 couplings per cell, supercells of some thousands of spins): 40 s on 16 vCPUs (AMD EPYC).", "Together these used 1.8 vCPU-hours."]}}